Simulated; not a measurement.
{"material": "amorphous Al₈₀Mg₁₄Ta₆ oxide", "nominal_atomic_percent": {"Al": 32.13, "Mg": 5.62, "O": 59.84, "Ta": 2.41}, "how_its_cells_were_made": "The learned potential PET-MAD-S 1.6 cooled 6 melts of about 100 atoms (starting temperature 3200 to 3500 K) at 71 to 78 K/ps, with its pressure corrected to DFT's, to 45% of their starting temperature, and then to 300 K in a few ps. VASP, in r²SCAN+rVV10 without spin, then relaxed each glass's atoms and volume at 0 K. Springs kept the hot anions from pairing. So fast a quench leaves more disorder than a real glass has, and the composition may really crystallise or unmix.", "cell": "Number 1 of 6. One cell's values scatter about the glass's.", "atoms_in_the_cell": {"Al": 32, "Mg": 6, "O": 59, "Ta": 2}, "structure": {"method": "A learned potential's quench, last relaxed in r²SCAN+rVV10 by our DFT code.", "cubic_cell_side_angstrom": 10.409, "positions_angstrom": {"Al": [[7.72, 2.29, 5.11], [5.56, 6.78, 8.69], [7.84, 2.03, 8.66], [3.41, 3.03, 9.22], [9.11, 7.59, 9.27], [1.33, 1.24, 0.39], [6.96, 8.15, 3.43], [5.0, 3.82, 1.39], [0.32, 2.42, 5.18], [2.24, 5.94, 8.69], [0.33, 3.49, 2.43], [5.63, 1.38, 0.64], [3.7, 5.24, 3.37], [4.01, 8.71, 7.45], [1.46, 8.34, 0.56], [6.43, 9.71, 9.11], [4.53, 7.1, 1.42], [4.09, 5.94, 6.46], [7.16, 6.08, 0.55], [7.24, 4.91, 7.59], [4.27, 8.21, 4.29], [2.21, 5.36, 0.93], [9.09, 7.5, 2.01], [5.63, 2.0, 7.16], [9.14, 10.19, 4.05], [9.44, 10.08, 9.73], [9.55, 0.41, 6.73], [8.89, 2.27, 0.47], [3.7, 9.89, 0.22], [7.4, 3.29, 2.59], [9.97, 6.27, 6.94], [3.06, 1.85, 2.57]], "Mg": [[2.98, 3.53, 6.13], [8.22, 5.62, 4.63], [2.41, 0.77, 7.7], [5.92, 0.79, 3.78], [10.01, 4.88, 9.93], [7.53, 8.34, 6.45]], "O": [[8.45, 9.92, 5.73], [2.07, 1.89, 9.37], [1.75, 2.07, 6.09], [2.09, 5.92, 2.9], [8.45, 9.03, 2.88], [3.44, 8.37, 1.12], [9.2, 2.12, 6.11], [4.66, 6.85, 3.2], [9.04, 3.1, 1.96], [0.22, 8.96, 4.42], [0.43, 7.97, 1.96], [5.59, 9.27, 3.74], [4.03, 2.52, 7.61], [5.93, 8.44, 7.94], [8.61, 5.19, 6.54], [2.53, 8.48, 4.12], [2.99, 0.81, 3.94], [8.97, 6.55, 0.36], [4.0, 5.37, 1.37], [3.26, 9.92, 6.28], [0.66, 4.56, 1.11], [6.93, 3.18, 7.64], [4.3, 7.62, 5.94], [1.46, 2.18, 1.88], [2.69, 5.12, 7.18], [7.94, 1.18, 3.73], [0.63, 6.53, 5.58], [9.08, 0.73, 8.38], [6.01, 2.23, 2.21], [0.05, 8.66, 9.75], [6.05, 1.78, 5.49], [7.54, 3.83, 4.23], [3.98, 4.87, 5.03], [8.99, 7.63, 7.53], [3.8, 3.47, 2.75], [5.55, 10.08, 0.15], [7.35, 1.61, 10.4], [6.46, 0.78, 8.13], [0.2, 0.89, 4.27], [5.63, 6.95, 0.06], [9.56, 6.39, 3.36], [9.01, 3.27, 9.45], [1.89, 10.05, 0.44], [3.62, 9.84, 8.8], [9.99, 0.92, 0.43], [7.29, 5.87, 9.1], [0.42, 3.74, 4.11], [3.92, 0.99, 1.3], [6.67, 4.53, 1.42], [4.85, 2.9, 10.29], [2.7, 4.53, 9.74], [7.26, 7.08, 2.05], [7.99, 9.04, 9.68], [5.64, 5.61, 7.29], [3.74, 7.08, 8.33], [7.23, 7.27, 4.89], [0.38, 5.89, 8.44], [1.88, 6.75, 10.32], [0.78, 10.23, 6.77]], "Ta": [[0.86, 7.19, 3.85], [1.78, 10.16, 5.01]]}}, "density": {"method": "The volume that VASP's r²SCAN+rVV10 gave after the learned potential's quench.", "known_error": "It was 4% from the measured density (root mean square) in 45 oxide glasses and dense films.", "g_per_cm3": 3.41}, "thermal_conductivity": {"method": "Calculated by the harmonic theory of Allen and Feldman, in r²SCAN+rVV10 without spin, by our plane-wave PAW DFT code. That relaxed the cell's atoms again at its volume, to 0.003 eV/Å, and found its force constants by perturbation theory, at 500 eV and Γ. They were interpolated to 4×4×4 wavevectors, with the long-ranged forces of the Born charges. A mode's diffusivity sums its couplings to the others by the heat flux, and we gave that sum's delta function a Gaussian's standard deviation of 1.5 meV, which is four spacings of the lower half of the modes. The modes have Bose–Einstein statistics, and the structure is frozen at every temperature. Anharmonicity, the long free paths of sound waves, any electrons' heat and a film's interfaces are left out.", "known_error": "It usually reads low, and it failed its check on films. For about 55 bulk oxide glasses at room temperature, it gave a median 0.8 of the measured value, and 0.65 to 1.1 for eight in ten. About a quarter of those were measured as diffusivities, which we multiplied by our own heat capacities. For 19 oxide and nitride films the median was 0.8 too, but that range was 0.5 to 1.6, and it predicted the changes between one laboratory's films no better than assuming none. In–Zn and In–Ga–Zn oxides read 0.45 to 0.75, and no oxide of Hf or Zr could be checked. Other temperatures are nearly unchecked, and the cold values can be much lower still, as Si₃N₄'s was at 100 K.", "at_300_k_w_per_m_k": 1.29, "along_x_y_and_z_at_300_k_w_per_m_k": [1.32, 1.27, 1.26], "by_temperature_w_per_m_k": {"100 K": 0.501, "150 K": 0.786, "200 K": 1.0, "250 K": 1.17, "300 K": 1.29, "400 K": 1.44, "500 K": 1.53, "600 K": 1.58}}, "dielectric_response": {"method": "Perturbation theory in r²SCAN+rVV10 by our DFT code, on a shifted 2×2×2 mesh, with the ions' part from the harmonic modes at Γ. One soft mode can dominate that part in a cell.", "known_error": "These weren't themselves checked against measurements. In 356 oxide cells both constants were a median 2% above those of a method in VASP, whose static constant erred by about 25% against measured oxides. That one was 1.6 to 1.8 times too high for five of nine films with much La or Zr, and only 0.4 to 0.6 of the four highest measured constants, those of Nb₂O₅, SrTa₂O₆, LaLuO₃ and a bismuth borate.", "electronic_dielectric_constant": 2.85, "static_dielectric_constant": 9.4, "mean_born_charges_e": {"Al": 2.72, "Mg": 2.03, "O": -1.85, "Ta": 5.12}}, "run_times": ["r²SCAN+rVV10 relaxation, perturbation theory with a field and Allen–Feldman sums in our DFT code (99 atoms): 348 s on 16 vCPUs (AMD EPYC)."]}